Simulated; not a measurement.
{"formula": "KN3", "space_group": "I4/mcm", "property": "the electronic and static permittivities, Born charges and optical vibrations at Γ", "method": {"name": "the dielectric response, starting from the crystal as relaxed in revPBE+D3", "program": "our DFT code", "run_in": "revPBE+D3", "as_run": ["Our DFT code calculated the response to a field and the vibrations at Γ by perturbation theory in revPBE+D3, for the relaxed crystal."], "by_quantity": ["birefringence: revPBE+D3, of the electrons alone, at long wavelengths; in size", "refractive index: revPBE+D3, of the electrons alone, at long wavelengths"], "in_general": "Perturbation theory gives the electronic permittivity and, except in most magnets, the Born charges. Where it can't take the ground state's functional, another stands in. Harmonic vibrations give the ions' part. Against measurements, r²SCAN's electronic permittivity was typically 5% off (HSE06's 2%), at worst 31% high or 66% low, and the top frequency 3%. Across 120 crystals, r²SCAN's static permittivity was typically 4% off below 20, and 21% above. Our DFT code gives the electrons' response and force constants. A repeat uses VASP. Our own scripts take slopes where runs give only forces or Berry phases, impose symmetry and sum rules, find the modes, and apply Gonze and Lee's formulas."}, "notes": ["Our DFT code calculated the response to a field and the vibrations at Γ by perturbation theory in revPBE+D3, for the relaxed crystal."], "structure": {"cell": {"a": 6.168, "c": 7.152}, "sites": [["K", "4a", 0, 0, 0.25], ["N", "4d", 0, 0.5, 0], ["N", "8h", 0.136, 0.636, 0]], "relaxed_in": "revPBE+D3", "starting_structure": "a measured one from the Crystallography Open Database"}, "values": {"electronic_permittivity": 2.47, "static_permittivity": 5.6, "refractive_index": 1.573, "birefringence": 0.227, "lowest_optical_vibration_at_Γ_in_cm⁻¹": 101, "highest_vibration_at_Γ_without_the_longitudinal_shift_in_cm⁻¹": 2062, "highest_vibration_at_Γ_with_the_longitudinal_shift_in_cm⁻¹": 2116}, "notes_on_the_results": {"notes": ["Electronic permittivity ε∞, with the ions held: 2.71 in the plane of a and b and 2.01 along c, with a mean of 2.47. Well below the gap and above the vibrations, the mean gives a refractive index of 1.573, and the birefringence is 0.227, with the lower index for a field along c.", "Born charges in e, as means over directions: K +1.22, N1 +1.12 (principal values −0.12, −0.07 and +3.54), N2 −1.17 (principal values −2.38, −0.61 and −0.52).", "Static permittivity, with the ions free and the cell held: 6.01 in the plane of a and b and 4.78 along c, with a mean of 5.60. Of the 3.12 that the ions add to the mean, 1.83 comes from the vibration at 132 cm⁻¹ (kinetic energy 58% N and 42% K), 0.92 from that at 132 cm⁻¹ (52% K and 48% N) and 0.27 from that at 164 cm⁻¹ (90% N). The polar vibrations' mean frequency, weighted by what each adds and taken over inverse squares, is 136 cm⁻¹.", "Optical vibrations at Γ, without the longitudinal shift, in cm⁻¹: 101, 103 (×2), 132* (×2), 132*, 145, 145 (×2), 150, 164* (×2), 205, 634*, 640, 642* (×2), 1324, 1327, 2062* (×2). Those marked * are infrared-active. The lowest one's kinetic energy is 100% N, and the highest one's 100% N. With the field that a long polar wave brings, the highest frequency in any direction is 2116 cm⁻¹."]}, "run_times": {"this_calculation": ["Our DFT code, revPBE+D3 DFPT Γ-point phonons, permittivity and Born charges with their ground state (8 atoms, 4×4×4 k-mesh): 31 s on 4 vCPUs (AMD EPYC)."]}}